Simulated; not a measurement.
{"formula": "CrRh4Ge2", "space_group": "R-3m", "property": "Bader charges", "method": {"name": "r²SCAN, with Bader's analysis of the density", "program": "our DFT code", "known_error": "In our tests on over 100 crystals, our DFT code's and VASP's mean charges of an element differed by 0.01 e in the median, and by about 0.3 e at most, in perchlorates, where our DFT code's match a calculation with all the electrons."}, "notes": ["Sites are numbered by element in the order of the structure's list, and are given only where an element's atoms differ by 0.05 e or more.", "A Bader charge is not an oxidation state: in a salt it's usually smaller, and in an alloy it also counts how the atoms share the space.", "Our own script averages the atoms' charges, and gives any maximum of the density on a bond between two like atoms of a non-metal or metalloid to those atoms.", "Electrons between the atoms, as in an electride, count as an atom's unless the density has a maximum there.", "The remaining notes are on the crystal's structure and ground state.", "r²SCAN puts the magnetic metals Cr, Fe and Co too low in energy beside many of their compounds, so one that has been made can seem unstable, most of all where that element is among its competing phases.", "r²SCAN can give a metal moments that are too large, or that the real one lacks, and can choose the wrong order."], "caution": "The crystal's structure or ground state is in some doubt; see the notes after the results.", "values": {"mean_charges_e": {"Cr": 1.01, "Rh": -0.46, "Ge": 0.41}, "charges_of_unlike_sites_e": {"Rh1": -0.36, "Rh2": -0.55}, "mean_basin_volumes_Å3": {"Cr": 9.1, "Rh": 16.8, "Ge": 12.7}}, "structure": {"cell": {"a": 4.153, "c": 20.413}, "sites": [["Cr", "3a", 0, 0, 0], ["Rh", "6c", 0, 0, 0.1246], ["Rh", "6c", 0, 0, 0.3741], ["Ge", "6c", 0, 0, 0.2458]], "relaxed_in": "r²SCAN", "starting_structure": "a calculated one from the Alexandria database"}, "ground_state": {"method": "r²SCAN", "program": "our DFT code", "energy_above_hull_meV_per_atom": 21, "magnetic_order": "antiferromagnetic"}, "notes_on_the_results": {"notes": ["The remaining notes are on the crystal's structure and ground state.", "A non-collinear magnetic order, of which none was calculated, is likely to be lower."]}, "run_times": {"this_property": ["Our DFT code, r²SCAN single point with Bader charges (28 atoms, 216 k-points, spin-polarised): 1.9 min on 16 vCPUs (AMD EPYC)."]}}